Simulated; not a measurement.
{"formula": "SiC", "space_group": "P3m1", "property": "spin–orbit splittings at the band edges", "method": {"name": "r²SCAN with spin–orbit coupling", "program": "our DFT code", "known_error": "In our tests on 11 semiconductors with no atom heavier than tellurium, r²SCAN's split-off energies were typically 5% under the measured ones (in Carrier and Wei, arXiv:cond-mat/0403409), while its gaps are usually too narrow, and its spin splittings have had only one test against measurement (Sakano et al., arXiv:1205.3005)."}, "notes": ["The bands, and so the gap, were made self-consistent with spin–orbit coupling, with no atom moved.", "The remaining notes are on the crystal's structure and ground state.", "The gap in r²SCAN is typically 20 to 30% too narrow, by our tests."], "caution": "The crystal's structure or ground state is in some doubt; see the notes after the results.", "structure": {"cell": {"a": 3.078, "c": 25.182}, "sites": [["Si", "1a", 0, 0, 0], ["Si", "1a", 0, 0, 0.2001], ["Si", "1a", 0, 0, 0.4001], ["Si", "1a", 0, 0, 0.6002], ["Si", "1b", "1/3", "2/3", 0.1001], ["Si", "1b", "1/3", "2/3", 0.5002], ["Si", "1b", "1/3", "2/3", 0.8001], ["Si", "1c", "2/3", "1/3", 0.3001], ["Si", "1c", "2/3", "1/3", 0.7001], ["Si", "1c", "2/3", "1/3", 0.9001], ["C", "1a", 0, 0, 0.075], ["C", "1a", 0, 0, 0.275], ["C", "1a", 0, 0, 0.4751], ["C", "1a", 0, 0, 0.6752], ["C", "1b", "1/3", "2/3", 0.1753], ["C", "1b", "1/3", "2/3", 0.5754], ["C", "1b", "1/3", "2/3", 0.8753], ["C", "1c", "2/3", "1/3", 0.3753], ["C", "1c", "2/3", "1/3", 0.775], ["C", "1c", "2/3", "1/3", 0.9751]], "relaxed_in": "r²SCAN", "starting_structure": "a measured one from the Crystallography Open Database"}, "values": {"r²SCAN_gap_without_the_coupling_eV": 2.37, "r²SCAN_gap_with_the_coupling_eV": 2.37, "valence_top_at": "Γ", "conduction_bottom_at": "M", "valence_spin_splitting_meV": 0, "valence_spin_splitting_coefficient_α_eV_Å": "under 0.05", "conduction_spin_splitting_meV": 0, "conduction_spin_splitting_coefficient_α_eV_Å": "under 0.05"}, "measured": ["Measured on SiC (4H polytype, P63mc): band gap 3.26 eV.", "Measured on SiC (6H, P63mc): band gap 3.0 eV (300 K).", "Measured on SiC (6H, P63mc): band gap 3.02 eV."], "ground_state": {"method": "r²SCAN", "program": "our DFT code", "energy_above_hull_meV_per_atom": 0, "magnetic_order": "none"}, "notes_on_the_results": {"notes": ["Without the coupling, neither edge is a threefold level that lies clear of the other bands, so no split-off energy is given.", "Spins at the valence edge: the band's two branches lie within 1 meV of each other. Near Γ they have no splitting that is linear in k, or one with a coefficient under 0.05 eV Å.", "Spins at the conduction edge: the band's two branches lie within 1 meV of each other. Near M they have no splitting that is linear in k, or one with a coefficient under 0.05 eV Å.", "The remaining notes are on the crystal's structure and ground state.", "Another structure of this formula is level with the crystal within the error of its estimate. The estimate rests on a stored DFT result in VASP's r²SCAN, shifted by a fit to the scale of our DFT code's r²SCAN. Only the shift depends on a structure that a learned potential relaxed."]}, "run_times": {"this_property": ["Our DFT code, r²SCAN+SOC single point with band energies (20 atoms, 64 k-points, with a search for the band edges over many further k-points): 76 s on 16 vCPUs (AMD EPYC)."]}}